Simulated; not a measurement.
{"formula": "Mg3Rh2Pt", "space_group": "Cmmm", "property": "electric field gradients and quadrupole couplings", "method": {"name": "r²SCAN", "program": "dft", "known_error": "These runs use's own PAW data, which differ from the ground state's."}, "notes": ["The gradients are for atoms at rest. Vzz is the tensor's principal value of largest size. A coupling is the size of eQVzz/h, for the isotope's tabulated quadrupole moment Q (Stone, IAEA, INDC(NDS)-0833, 2021). A site's number counts its element's sites in the structure's order.", "Spin–orbit coupling is left out, which can move the gradients at and beside Pt. In our tests it moved some heavy elements' by next to nothing, and Bi's in Bi₂Se₃ by over half.", "We haven't compared a gradient at Pt with measurement, so the known error doesn't cover it."], "caution": "Some of these results are doubtful; see the notes after them.", "values": {"sites": {"Mg1": {"Vzz_1e21_V_per_m2": -0.12, "asymmetry": 0.08, "isotope": "25Mg", "quadrupole_coupling_size_MHz": 0.559, "highest_NQR_line_MHz": 0.167}, "Mg2": {"Vzz_1e21_V_per_m2": -0.04, "asymmetry": 0.79, "isotope": "25Mg", "quadrupole_coupling_size_MHz": 0.207, "highest_NQR_line_MHz": 0.057}, "Rh": {"Vzz_1e21_V_per_m2": null}, "Pt": {"Vzz_1e21_V_per_m2": 7.45, "asymmetry": 0.13, "Vzz_axis": "along c"}}}, "structure": {"cell": {"a": 4.367, "b": 13.097, "c": 3.13}, "sites": [["Mg", "2a", 0, 0, 0], ["Mg", "4i", 0, 0.331, 0], ["Rh", "4j", 0, 0.1658, 0.5], ["Pt", "2c", 0.5, 0, 0.5]], "relaxed_in": "r²SCAN", "starting_structure": "a calculated one from the Alexandria database"}, "ground_state": {"method": "r²SCAN", "program": "dft", "energy_above_hull_meV_per_atom": 11, "magnetic_order": "none"}, "notes_on_the_results": {"notes": ["In 10²¹ V/m², Vzz comes out as −0.74 (asymmetry 0.20) at Rh. That isn't given as a value, since it changes much with the k-points.", "At Pt, a coarser mesh of k-points changes the gradient by 7%.", "By Löwdin's projections in the DFT code, Pt's d orbitals hold 9.41 electrons, and dxy + dx²−y² − (dxz + dyz)/2 − dz² is 0.00, with z along the axis of Vzz. These counts move charge from anions to cations, so they compare only between sites with like neighbours, and to about 0.03 electron. A positive imbalance makes Vzz more positive, but uneven p orbitals, which aren't counted, often outweigh it.", "The gradient at Pt is what is left of large parts that cancel.", "At Mg1 and Mg2, a coarser mesh of k-points may change the gradient by up to a quarter, or by 0.04 × 10²¹ V/m² where it is small.", "The remaining notes are on the crystal's structure and ground state.", "The crystal lies 11 meV per atom above another structure of this formula, one built by analogy with a form of Rh₂PtZn₃, in space group P-3m1."]}, "run_times": {"this_property": ["r²SCAN single point with electric field gradients (6 atoms, 4,500 k-points): 51 s on 4 vCPUs (Intel Xeon).", "r²SCAN single point with electric field gradients on a coarser k-mesh as a check (6 atoms, 2,112 k-points): 2.3 min on 4 vCPUs (Intel Xeon).", "r²SCAN single point (6 atoms, 972 k-points): 20 s on 4 vCPUs (AMD EPYC).", "Together these used 14 vCPU-minutes."]}}